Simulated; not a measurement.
{"formula": "Pd14AuIn", "space_group": "Amm2", "property": "band gap", "method": {"name": "HSE06, without phonons or spin–orbit coupling", "program": "dft", "known_error": "In our tests HSE06 closed several narrow gaps, of up to 0.3 eV, and an optical one of 0.75 eV. A zero can also be false where the real crystal has a lower symmetry."}, "caution": "The crystal's structure or ground state is in some doubt; see the notes after the results.", "values": {"band_gap_eV": 0.0}, "structure": {"cell": {"a": 9.151, "b": 5.598, "c": 9.608}, "sites": [["Pd", "2a", 0, 0, 0.0003], ["Pd", "2a", 0, 0, 0.5], ["Pd", "4c", 0.2473, 0, 0.167], ["Pd", "4c", 0.2485, 0, 0.6674], ["Pd", "4d", 0, 0.25, 0.2499], ["Pd", "4e", 0.5, 0.2491, 0.0852], ["Pd", "8f", 0.2475, 0.2493, 0.918], ["Au", "2b", 0.5, 0, 0.335], ["In", "2b", 0.5, 0, 0.8351]], "relaxed_in": "r²SCAN", "starting_structure": "a calculated one from the Alexandria database"}, "ground_state": {"method": "r²SCAN", "program": "dft", "energy_above_hull_meV_per_atom": 34, "band_gap_eV": 0.0, "band_gap_with_spin_orbit_eV": 0.0, "magnetic_order": "ferromagnetic", "kind_of_order_is_decided_in_this_method": false}, "notes_on_the_results": {"notes": ["Neither spin has a gap at the Fermi level in HSE06.", "The remaining notes are on the crystal's structure and ground state.", "The magnetic order is undecided, since the lowest states are too close to rank with confidence. DFT often gives a metal weak moments that the real one lacks, so this one's may not be real."]}, "run_times": {"this_property": ["HSE06 single point with band energies (16 atoms, 75 k-points, bands at 17 k-points, spin-polarised): 2.8 min on 16 vCPUs (AMD EPYC).", "HSE06 single point (16 atoms, 75 k-points, spin-polarised): 90 s on 16 vCPUs (AMD EPYC).", "Together these used 69 vCPU-minutes."]}}